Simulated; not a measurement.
{"formula": "Hf2MnIr", "space_group": "P4/mmm", "property": "Bader charges", "method": {"name": "r²SCAN, with Bader's analysis of the density", "program": "our DFT code", "known_error": "In our tests on over 100 crystals, our DFT code's and VASP's mean charges of an element differed by 0.01 e in the median, and by about 0.3 e at most, in perchlorates, where our DFT code's match a calculation with all the electrons."}, "notes": ["A Bader charge is not an oxidation state: in a salt it's usually smaller, and in an alloy it also counts how the atoms share the space.", "Our own script averages the atoms' charges, and gives any maximum of the density on a bond between two like atoms of a non-metal or metalloid to those atoms.", "Electrons between the atoms, as in an electride, count as an atom's unless the density has a maximum there.", "The values leave out spin–orbit coupling."], "caution": "The crystal's structure or ground state is in some doubt; see the notes after the results.", "values": {"mean_charges_e": {"Hf": 1.46, "Mn": -1.09, "Ir": -1.83}, "mean_basin_volumes_Å3": {"Hf": 13.2, "Mn": 16.6, "Ir": 22.6}}, "structure": {"cell": {"a": 3.198, "c": 6.406}, "sites": [["Hf", "2g", 0, 0, 0.2373], ["Mn", "1c", 0.5, 0.5, 0], ["Ir", "1d", 0.5, 0.5, 0.5]], "relaxed_in": "r²SCAN", "starting_structure": "a calculated one from the Open Quantum Materials Database"}, "ground_state": {"method": "r²SCAN", "program": "our DFT code", "energy_above_hull_meV_per_atom": 57, "magnetic_order": "none"}, "notes_on_the_results": {"notes": ["The remaining notes are on the crystal's structure and ground state.", "Another structure of this formula, one from the Materials Project in space group Fm-3m, lies 17 meV per atom below the crystal."]}, "run_times": {"this_property": ["Our DFT code, r²SCAN single point with Bader charges (4 atoms, 3,150 k-points): 36 s on 4 vCPUs (Intel Xeon)."]}}